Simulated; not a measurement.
{"formula": "Si(CN2)2", "space_group": "Pn-3m", "property": "vacancy", "of": {"defect": "N vacancy", "charge": 0}, "method": {"name": "r²SCAN supercell, relaxed in a fixed cell", "program": "dft", "known_error": "In 25 pure metals the vacancy's energy was 0.3 eV from the measured one on average and up to 1.1 eV off, and five vacancies other than O's in compounds with a gap were 0.2 to 1.1 eV too low; no alloy or metallic compound was checked, and of magnetic compounds only two oxides, whose O vacancies were 0.3 and 0.9 eV too high."}, "notes": ["Only the neutral defect was calculated, though in a crystal with a gap a charged one may cost less.", "The remaining notes are on the crystal's structure and ground state.", "The gap in r²SCAN is typically 20 to 30% too narrow, by our tests."], "values": {"formation_energy_with_its_atom_put_in_its_element_eV": null, "element_as": null, "change_of_net_moment_muB": null}, "structure": {"origin_choice": 2, "cell": {"a": 6.641}, "sites": [["Si", "2a", 0.25, 0.25, 0.25], ["C", "4b", 0, 0, 0], ["N", "8e", 0.1043, 0.1043, 0.1043]], "relaxed_in": "r²SCAN", "starting_structure": "a calculated one from the Materials Project"}, "ground_state": {"method": "r²SCAN", "program": "dft", "energy_above_hull_meV_per_atom": 222, "magnetic_order": "none"}, "notes_on_the_results": {"notes": ["Its energy isn't settled. Of the 55 atoms over 5.1 Å away, it moves 20 by more than the 0.5 Å that is allowed. The largest such move is C's 1.29 Å, so the supercell may be too small for it, or the crystal unstable. In a supercell of 84 atoms that repeats every 11.5 Å, the calculation gave 3.35 eV for the vacancy, against N₂ molecules. The vacancy is set against the supercell relaxed without it, which lies 0.04 eV under the undistorted crystal. The cell's net moment changed by 1.00 μB. A lone vacancy's energy in this crystal may be very different, so nothing here counts as a value. A learned potential (PET-OMat) finds the crystal itself ready to distort, as DFT does, so DFT started from the undistorted crystal. Other minima weren't looked for, and one may be lower."]}, "run_times": {"this_property": ["The learned potential PET-OMat, relaxations of a supercell with a vacancy (83 atoms, 1 defect position): 5.0 min on 16 vCPUs (Intel Xeon).", "r²SCAN relaxation in a fixed cell, 3 runs (4 k-points): from 72 s (83 atoms, spin-polarised, 10 steps) to 2.2 min (83 atoms, 29 steps) on 16 vCPUs (AMD EPYC), summing to 4.7 min.", "r²SCAN single point, 4 runs: from 28 s (83 atoms, 4 k-points, spin-polarised) to 55 s (83 atoms, 12 k-points, spin-polarised) on 16 vCPUs (AMD EPYC), summing to 2.5 min.", "r²SCAN single point, 2 runs (14 atoms): 7 s (24 k-points) and 11 s (72 k-points) on 4 vCPUs (AMD EPYC).", "Together these used 3.3 vCPU-hours.", "Its runs, timed or not, include those on the perfect crystal, but not any shared ones behind its element's energy."]}}